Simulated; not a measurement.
{"formula": "La7Br12Cl", "space_group": "R-3", "property": "band gap under pressure", "method": {"name": "r²SCAN+rVV10, from cells of slightly less and more volume with the shape and atoms relaxed, at 0 K", "program": "dft", "known_error": "In our tests of r²SCAN on nine mostly stiff crystals without moments, the gap's dE/d ln V was on average 1.0 eV from the measured one and its dE/dP 7 meV per GPa, though a soft crystal's error per GPa can be many times that."}, "caution": "Some of these results are doubtful; see the notes after them.", "values": {"gap_slope_with_pressure_meV_per_GPa": -21.3, "gap_slope_with_log_volume_eV": 0.6, "least_direct_gap_slope_with_log_volume_eV": 0.12, "hydrostatic_bulk_modulus_GPa": 27.9}, "structure": {"cell": {"a": 14.992, "c": 10.11}, "sites": [["La", "3a", 0, 0, 0], ["La", "18f", 0.0447, 0.1635, 0.3341], ["Br", "18f", 0.0236, 0.589, 0.1644], ["Br", "18f", 0.053, 0.1951, 0.8474], ["Cl", "3b", 0, 0, 0.5]], "relaxed_in": "r²SCAN+rVV10", "starting_structure": "a calculated one from the Open Quantum Materials Database"}, "ground_state": {"method": "r²SCAN+rVV10", "program": "dft", "energy_above_hull_meV_per_atom": 35, "band_gap_eV": 0.17, "magnetic_order": "none"}, "notes_on_the_results": {"notes": ["With 1% less and more volume (steps of 0.01 in ln V), and the shape and atoms relaxed, the pressure changes by +0.29 and −0.27 GPa, which is a bulk modulus of 27.9 GPa. Each 1% of volume changes a by 0.35% and c by 0.31%.", "The r²SCAN+rVV10 gap changes by −6 meV when squeezed and by +6 meV when stretched, so dE/d ln V is 0.60 eV and dE/dP is −21.3 meV per GPa.", "The least direct gap changes by −1 meV when squeezed and by +1 meV when stretched, so its dE/d ln V is 0.12 eV and its dE/dP is −4.4 meV per GPa.", "A slope of under 1 eV in the volume is within the method's error, so even its sign is unsure.", "The remaining notes are on the crystal's structure and ground state.", "In r²SCAN+rVV10, a gap as narrow as this crystal's is often half the real one, or less."]}, "run_times": {"this_property": ["r²SCAN+rVV10 relaxation in a fixed cell, 5 runs (20 atoms, 4×4×4 k-mesh): from 14 s (1 step) to 41 s (3 steps) on 16 vCPUs (Intel Xeon), summing to 2.1 min.", "r²SCAN+rVV10 single point with band energies, 3 runs (20 atoms, bands at 40 k-points): from 10 s (32 k-points) to 19 s (54 k-points) on 16 vCPUs, summing to 48 s.", "Together these used 46 vCPU-minutes."]}}